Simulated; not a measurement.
{"material": "amorphous SiO₂/largely crystalline HfO₂ with an oxide layer of Cs, at 3.6×10¹⁴ cations/cm²", "family": "thinner and thicker dipole layers between amorphous silica and largely crystalline hafnia", "design": {"dopant": "Cs", "codopant": null, "share": 50, "cations": 4}, "added_cations_1e14_per_cm2": {"Cs": 3.63}, "method": "Learned potentials made this structure. NEP89 quenched the two films, and PET-MAD relaxed them, and then, with every mass set to 25 u, melted the middle of the stack at 5000 K, held it at 3200 K for 4.5 ps, cooled it to 1400 K in 9 ps and then to 100 K, and relaxed it. r²SCAN at 500 eV (PAW, Γ point, dipole correction) then relaxed it for up to 12 steps, towards 0.12 eV/Å. Atoms tagged 0 stayed where the potentials put them, and those tagged 2 moved as one body. The undoped stacks' and crystalline oxides' values were calculated beforehand in the DFT code, with the same PAW files. A threshold shift is the vacuum step of a blank, which is the same stack with a layer of HfO₂, less this stack's. The blank's layer has as many cations as this one. What HSE06 adds to the blank is taken from a blank with eight. No cell was tested for whether bonds still join the silica to the hafnia.", "check_against_measurements": "At this dose the method failed its check. With La, Al and Y, mean shifts from the blank were 0.165 V off, where predicting no shift gives 0.166, though the three came out in the measured order. From the stack with no layer, which wasn't the check's zero, they were 0.05 V off. The measured values were interpolated or scaled from other doses, and the other elements and quantities are unchecked at this one. No measured shift was compared for Cs.", "limits": "There is no silicon channel, gate metal or fixed charge, and the layer was put at the interface by hand. The potentials have no explicit long-range electrostatics. PET-MAD's energies favour large dipoles more than r²SCAN's do, so it probably exaggerates differences between layers. The slab's free faces can set its gap. The melt's height is fixed by an assumed volume for each oxide, which the added thickness mostly repeats.", "note": "This is one small glass. Its step scatters from glass to glass by 0.6 to 1.2 V, depending on the layer, so only the mean of many is a prediction. A state's shares are as the DFT code divides it among the atoms, and another division would give other shares.", "zero_of_the_shifts": "The blank only adds HfO₂ to HfO₂, which should shift nothing, yet its vacuum step lies 0.21 ± 0.05 V from that of the stack with no layer, for an unknown cause. So the zero of these shifts is unsure by about that much, and those from the blank were mostly more negative than the measured ones.", "threshold_shift_of_all_cells_V": {"mean": -1.535, "standard_error": 0.116, "cells": 126, "mean_from_the_stack_with_no_layer": -1.317}, "r2SCAN": {"vacuum_step_hafnia_less_silica_eV": -0.061, "slab_gap_eV": 3.5, "highest_filled_state_shares": {"Si": 0.0, "O": 0.91, "Hf": 0.05, "Cs": 0.04}, "lowest_empty_state_shares": {"Si": 0.11, "O": 0.61, "Hf": 0.07, "Cs": 0.2}, "threshold_shift_V": -1.595, "largest_force_left_eV_per_angstrom": 0.589, "dopants": {"Cs": {"effective_coordination_number": 3.93, "oxygen_bond_angstrom": 2.999, "share_of_its_oxygens_on_Si": 0.5, "share_of_its_oxygens_on_Hf": 0.5}}, "Si_O_Si_bridges": 47, "oxygens_on_one_Si": 2, "O_O_bonds": 0}, "structure_from_the_learned_potentials": {"cell_angstrom": [10.5, 10.5, 29.0], "elements": "Si O O Si O O Si O O O O O O O O O O O Si Si O Si O O O O Si Si O O Si O O Si Si O Si O Si Si O O O O Si Si O O O O O O O Si Si O O O Si Si Si O O Si O O O Si O O O Si O O O O Hf O O O O Hf O O O O Hf O O O O O O Hf O Hf O O Hf O O O O Hf Hf Hf Hf Hf O Hf Hf Hf Hf O Hf Hf Hf O Hf O O O O Hf O Hf O O O O O O O O O O Hf O O Hf O Hf O O O O Cs Cs Cs Cs", "tags": "001001101000110110010000100110111011001001111000011011011100100101110101111211211112112222121222212212221121211121221122111221112212122211222112111111", "positions_angstrom": [[9.808, 4.388, 6.272], [6.827, 3.411, 8.066], [9.719, 6.346, 12.262], [0.954, 9.727, 6.72], [6.502, 7.398, 5.724], [4.901, 6.708, 10.145], [2.998, 4.495, 9.413], [2.878, 5.903, 8.628], [8.677, 7.422, 10.052], [0.759, 0.532, 5.734], [5.803, 4.938, 6.276], [9.678, 7.114, 7.728], [5.325, 5.599, 12.508], [4.176, 1.136, 11.847], [9.866, 4.404, 7.887], [3.059, 8.353, 9.512], [9.452, 1.402, 12.174], [4.779, 7.23, 7.561], [6.358, 0.833, 6.708], [8.567, 0.168, 11.457], [8.28, 4.0, 5.878], [10.03, 7.358, 6.165], [0.396, 3.266, 5.78], [7.738, 0.859, 7.607], [6.396, 4.431, 10.439], [0.888, 8.255, 6.039], [6.811, 3.658, 6.47], [10.045, 6.911, 10.799], [2.35, 9.877, 11.54], [4.859, 0.7, 7.424], [0.104, 4.218, 9.287], [3.148, 7.316, 11.972], [5.895, 2.922, 12.499], [3.263, 0.778, 7.858], [5.83, 3.4, 9.31], [3.265, 4.833, 11.007], [3.914, 7.117, 8.904], [10.159, 9.804, 7.742], [5.726, 1.58, 11.554], [6.037, 6.415, 6.919], [4.265, 3.652, 8.885], [10.417, 3.76, 12.762], [5.855, 1.939, 9.987], [1.642, 3.704, 9.158], [4.166, 6.116, 11.472], [0.844, 1.93, 6.585], [7.196, 6.24, 8.078], [6.655, 10.052, 5.727], [10.175, 5.834, 5.598], [1.539, 1.894, 11.559], [0.154, 5.654, 9.99], [2.39, 1.992, 7.148], [0.767, 7.969, 10.862], [2.753, 0.882, 11.063], [7.415, 8.677, 6.121], [8.869, 9.304, 12.133], [9.933, 3.127, 10.274], [3.062, 0.939, 9.475], [9.21, 0.554, 8.254], [8.287, 7.394, 8.496], [10.492, 2.529, 11.677], [6.299, 2.237, 5.863], [8.869, 8.301, 5.477], [2.31, 8.372, 10.969], [10.222, 1.77, 7.784], [7.836, 4.629, 12.742], [6.943, 0.566, 11.846], [6.409, 4.407, 12.06], [7.6, 8.695, 7.763], [8.917, 0.37, 9.843], [2.43, 9.941, 7.388], [9.402, 5.022, 13.195], [6.273, 0.152, 19.824], [6.246, 2.69, 19.723], [6.278, 5.426, 19.853], [6.277, 8.984, 23.512], [6.249, 4.132, 18.286], [2.771, 0.15, 19.826], [2.779, 8.987, 23.514], [9.861, 3.116, 16.024], [7.975, 5.348, 17.838], [9.766, 9.379, 18.263], [7.737, 2.864, 17.725], [4.523, 6.581, 21.51], [2.757, 5.429, 19.865], [4.514, 5.43, 17.891], [4.522, 2.584, 23.086], [9.775, 6.545, 23.471], [1.025, 9.306, 21.701], [2.775, 3.732, 23.523], [1.343, 2.861, 17.763], [6.273, 1.291, 23.457], [8.012, 0.145, 17.85], [2.776, 10.421, 21.98], [1.018, 1.336, 21.501], [6.277, 10.422, 21.984], [4.521, 1.331, 21.5], [9.772, 0.169, 19.822], [9.776, 10.425, 21.987], [9.777, 8.989, 23.518], [9.784, 5.472, 19.826], [4.526, 9.304, 21.695], [8.026, 1.335, 21.504], [4.527, 7.838, 23.09], [1.046, 1.576, 19.316], [8.01, 1.582, 19.305], [1.023, 2.583, 23.091], [2.821, 4.115, 18.323], [6.27, 3.732, 23.513], [0.963, 6.71, 19.338], [8.084, 6.712, 19.33], [9.762, 3.97, 17.645], [8.028, 7.838, 23.091], [8.031, 8.196, 17.782], [6.274, 5.172, 21.99], [2.774, 5.173, 21.996], [4.521, 6.811, 19.366], [9.485, 5.532, 14.664], [1.026, 7.84, 23.096], [9.773, 1.293, 23.461], [4.523, 2.958, 17.816], [1.036, 0.137, 17.847], [4.516, 0.154, 17.874], [9.775, 5.175, 21.997], [8.029, 6.584, 21.508], [2.772, 9.359, 18.278], [9.777, 2.646, 19.274], [6.286, 7.912, 19.636], [8.026, 4.058, 21.704], [8.029, 9.306, 21.698], [1.093, 5.363, 17.804], [2.776, 6.544, 23.467], [2.752, 7.914, 19.639], [2.771, 1.29, 23.452], [1.024, 4.059, 21.709], [6.278, 6.542, 23.461], [6.272, 9.356, 18.275], [1.014, 8.18, 17.761], [4.521, 4.055, 21.698], [8.024, 2.586, 23.09], [9.773, 3.734, 23.523], [4.532, 1.551, 19.366], [2.823, 2.682, 19.759], [1.021, 6.586, 21.513], [9.778, 7.959, 19.635], [4.513, 8.214, 17.799], [1.537, 1.71, 15.082], [1.526, 6.651, 15.103], [7.72, 1.819, 14.962], [7.572, 7.773, 14.014]]}, "structure_after_r2SCAN": {"cell_angstrom": [10.5, 10.5, 29.0], "elements": "Si O O Si O O Si O O O O O O O O O O O Si Si O Si O O O O Si Si O O Si O O Si Si O Si O Si Si O O O O Si Si O O O O O O O Si Si O O O Si Si Si O O Si O O O Si O O O Si O O O O Hf O O O O Hf O O O O Hf O O O O O O Hf O Hf O O Hf O O O O Hf Hf Hf Hf Hf O Hf Hf Hf Hf O Hf Hf Hf O Hf O O O O Hf O Hf O O O O O O O O O O Hf O O Hf O Hf O O O O Cs Cs Cs Cs", "tags": "001001101000110110010000100110111011001001111000011011011100100101110101111211211112112222121222212212221121211121221122111221112212122211222112111111", "positions_angstrom": [[9.808, 4.388, 6.272], [6.827, 3.411, 8.066], [9.732, 6.37, 12.264], [0.954, 9.727, 6.72], [6.502, 7.398, 5.724], [4.887, 6.684, 10.144], [2.992, 4.493, 9.41], [2.878, 5.903, 8.628], [8.684, 7.419, 10.047], [0.759, 0.532, 5.734], [5.803, 4.938, 6.276], [9.678, 7.114, 7.728], [5.281, 5.576, 12.515], [4.207, 1.088, 11.833], [9.866, 4.404, 7.887], [3.072, 8.365, 9.501], [9.513, 1.356, 12.176], [4.779, 7.23, 7.561], [6.358, 0.833, 6.708], [8.587, 0.156, 11.471], [8.28, 4.0, 5.878], [10.03, 7.358, 6.165], [0.396, 3.266, 5.78], [7.738, 0.859, 7.607], [6.372, 4.434, 10.421], [0.888, 8.255, 6.039], [6.811, 3.658, 6.47], [10.05, 6.897, 10.794], [2.328, 9.871, 11.532], [4.859, 0.7, 7.424], [0.097, 4.189, 9.288], [3.129, 7.318, 11.948], [5.893, 2.918, 12.479], [3.263, 0.778, 7.858], [5.824, 3.391, 9.306], [3.239, 4.82, 11.004], [3.914, 7.117, 8.904], [10.159, 9.804, 7.742], [5.742, 1.573, 11.537], [6.037, 6.415, 6.919], [4.265, 3.652, 8.885], [10.404, 3.773, 12.69], [5.86, 1.93, 9.971], [1.64, 3.704, 9.128], [4.137, 6.11, 11.478], [0.844, 1.93, 6.585], [7.196, 6.24, 8.078], [6.655, 10.052, 5.727], [10.175, 5.834, 5.598], [1.579, 1.901, 11.562], [0.129, 5.618, 10.002], [2.39, 1.992, 7.148], [0.758, 7.97, 10.793], [2.772, 0.868, 11.064], [7.415, 8.677, 6.121], [8.824, 9.302, 12.194], [9.953, 3.057, 10.244], [3.064, 0.934, 9.471], [9.21, 0.554, 8.254], [8.287, 7.394, 8.496], [10.522, 2.505, 11.667], [6.299, 2.237, 5.863], [8.869, 8.301, 5.477], [2.304, 8.364, 10.951], [10.222, 1.77, 7.784], [7.832, 4.666, 12.629], [6.979, 0.587, 11.825], [6.376, 4.417, 12.044], [7.6, 8.695, 7.763], [8.925, 0.332, 9.845], [2.43, 9.941, 7.388], [9.375, 5.025, 13.134], [6.533, -2.004, 19.897], [6.52, 0.525, 19.798], [6.51, 3.281, 19.964], [6.522, 6.828, 23.596], [6.498, 1.996, 18.431], [3.005, -2.002, 19.876], [3.024, 6.83, 23.598], [10.143, 1.914, 16.086], [8.174, 3.287, 17.954], [10.014, 7.228, 18.351], [8.091, 0.814, 17.864], [4.769, 4.425, 21.593], [3.043, 3.283, 19.971], [4.764, 3.272, 17.993], [4.767, 0.427, 23.17], [10.02, 4.389, 23.555], [1.271, 7.15, 21.784], [3.02, 1.576, 23.607], [1.622, 0.683, 17.789], [6.518, -0.866, 23.54], [8.273, -1.953, 17.876], [3.021, 8.265, 22.064], [1.263, -0.821, 21.585], [6.523, 8.265, 22.068], [4.766, -0.826, 21.584], [10.011, -2.001, 19.888], [10.022, 8.269, 22.07], [10.022, 6.832, 23.602], [10.0, 3.308, 19.874], [4.772, 7.148, 21.779], [8.271, -0.822, 21.588], [4.772, 5.681, 23.174], [1.315, -0.585, 19.37], [8.295, -0.574, 19.386], [1.268, 0.427, 23.175], [3.08, 1.949, 18.438], [6.515, 1.576, 23.597], [1.243, 4.608, 19.474], [8.293, 4.64, 19.449], [9.962, 2.042, 17.98], [8.273, 5.681, 23.175], [8.265, 6.098, 17.915], [6.519, 3.016, 22.074], [3.019, 3.016, 22.08], [4.755, 4.662, 19.465], [9.454, 5.392, 14.634], [1.271, 5.683, 23.18], [10.019, -0.863, 23.545], [4.806, 0.811, 17.917], [1.252, -2.015, 17.877], [4.781, -1.984, 17.944], [10.021, 3.019, 22.081], [8.274, 4.427, 21.592], [3.014, 7.206, 18.354], [10.069, 0.482, 19.41], [6.511, 5.771, 19.736], [8.271, 1.901, 21.787], [8.275, 7.15, 21.782], [1.355, 3.21, 18.037], [3.021, 4.388, 23.551], [3.006, 5.78, 19.757], [3.017, -0.866, 23.535], [1.27, 1.903, 21.792], [6.524, 4.386, 23.545], [6.513, 7.226, 18.358], [1.278, 6.024, 17.893], [4.766, 1.898, 21.782], [8.269, 0.43, 23.174], [10.018, 1.578, 23.607], [4.794, -0.604, 19.445], [3.076, 0.534, 19.839], [1.267, 4.43, 21.597], [10.023, 5.808, 19.742], [4.747, 6.076, 17.899], [1.143, -0.259, 15.077], [1.516, 4.025, 15.286], [7.713, 1.409, 14.793], [7.76, 7.83, 14.259]]}, "run_times": ["melt and quench of 2 cells with the learned potential PET-MAD, 64 runs (150 atoms): 2,106 to 4,467 s each on 4 vCPUs (AMD EPYC, Intel Xeon).", "r²SCAN relaxation, 127 runs (150 atoms): 109 to 1,030 s each on 16 vCPUs (AMD EPYC, Intel Xeon).", "HSE06 single point, 4 runs (150 atoms): 405 to 669 s each on 16 vCPUs (AMD EPYC, Intel Xeon)."]}